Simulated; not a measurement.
{"conductor": "W (bcc)", "boundary": "Σ41 (910)[001] symmetric tilt boundary", "disorientation_deg": 12.7, "series": ["The resistance of grain boundaries in W (bcc): symmetric tilt about [001]", "The resistance of the Σ41 (910)[001] symmetric tilt boundary in cubic conductors"], "method": "Landauer transmission at zero bias between two semi-infinite perfect crystals, from plane-wave PAW DFT in our DFT code, in r²SCAN, PBEsol, LAK (the meta-GGA of Lebeda, Aschebrock and Kümmel) and PBEsol+SOC (with spin–orbit coupling), all on one structure. The junction's potential comes from a slab of 156 atoms, with about 15 Å or more of each crystal, k-points that span 38 Å or more, a Gaussian smearing of 0.1 eV and no search for lower electronic states. Each crystal's potential comes from a bulk run of its own. The plane waves fade out smoothly around 330 eV in r²SCAN, 330 eV in PBEsol, 570 eV in LAK and 330 eV in PBEsol+SOC. The conductance per area, G, is averaged over the electrons' energies at 300 K, with the atoms at rest, and is summed over 613 inequivalent k-points in r²SCAN, which the program refined. With G₁ and G₂ the perfect crystals' ballistic conductances, the specific resistance is 1/G − (1/G₁ + 1/G₂)/2, a formula that takes the arriving electrons' directions to be randomised. 1 fΩ m² is 10⁻¹⁵ Ω m². In r²SCAN, PBEsol, LAK and PBEsol+SOC we left out the program's second self-consistent run, at 300 K and on refined k-points.", "structure_found_by": "The clean boundary is flat, ordered and at 0 K. 1,164 trials on interatomic potentials, ranked by the learned potential PET-MAD, proposed its forms. r²SCAN relaxed the best in a periodic bicrystal, whose boundaries are about 13 Å apart, and this is the lowest that ended soundly, or the simplest that ties with it. It was then set between two perfect crystals at r²SCAN's lattice, which were held at the offset of that bicrystal's grains, and r²SCAN relaxed the 25 Å between them again, in a slab with about 7 Å or more of each.", "tests": "On 15 ordered grain boundaries in 11 conductors, 25 Å of each crystal in the slab changed the resistance by at most 0.5%. Relaxing a region about 10 Å thicker around each of those boundaries changed its resistance by at most 2%. As a second code, SIESTA with TBtrans repeated 200 of our smaller ordered boundaries in PBEsol, on the same structures and by the same formula. Of those, 95 had a guest, and 183 were drawn at random. It gave no result on 2 more. Our DFT code's whole resistance differed from SIESTA's by a median 1.3%, and by at most 20%.", "lab_check": "This method missed its lab check. As a share of what measured polycrystals show for each boundary crossed, which is itself uncertain by up to twofold, the median resistance of clean coincidence boundaries was about 90% in Al, 20% in Cu and 20% in Ni. Against less certain measurements it was about 50% in Au and 80% in Mo. Aluminium's coherent twin resisted 9 times as much as in its one measurement, in each of two programs. Earlier studies by this method missed too, as real boundaries in bulk metals resisted more than the calculated ones.", "doubts": ["Some of these results are doubtful; see the notes after them."], "results": {"r²SCAN": {"specific_resistance_fOhm_m2": 0.564, "conductance_per_fOhm_m2": 0.5898, "perfect_crystal's_ballistic_conductance_per_fOhm_m2": 0.884, "percent_of_channels_reflected": 33.3, "program's_estimate_of_the_k_sum's_error_in_the_conductance_percent": 0.9}, "PBEsol": {"specific_resistance_fOhm_m2": 0.524, "conductance_per_fOhm_m2": 0.6391, "perfect_crystal's_ballistic_conductance_per_fOhm_m2": 0.961, "percent_of_channels_reflected": 33.5, "program's_estimate_of_the_k_sum's_error_in_the_conductance_percent": 0.8}, "LAK": {"specific_resistance_fOhm_m2": 0.629, "conductance_per_fOhm_m2": 0.5233, "perfect_crystal's_ballistic_conductance_per_fOhm_m2": 0.78, "percent_of_channels_reflected": 32.9, "program's_estimate_of_the_k_sum's_error_in_the_conductance_percent": 0.7}, "PBEsol+SOC": {"specific_resistance_fOhm_m2": 0.654, "conductance_per_fOhm_m2": 0.5321, "perfect_crystal's_ballistic_conductance_per_fOhm_m2": 0.816, "percent_of_channels_reflected": 34.8, "program's_estimate_of_the_k_sum's_error_in_the_conductance_percent": 0.8}}, "range_across_methods_as_percent_of_their_mean": 21.9, "resistivity_that_one_such_boundary_across_a_line_every_10_nm_would_add_uOhm_cm": {"r²SCAN": 5.64, "PBEsol": 5.24, "LAK": 6.29, "PBEsol+SOC": 6.54}, "copper_calculated_likewise": {"boundary": "Σ5 (210)[001] symmetric tilt boundary", "specific_resistance_fOhm_m2": {"r²SCAN": 0.142, "PBEsol": 0.14, "LAK": 0.146}, "this_boundary's_over_that": {"r²SCAN": 4.0, "PBEsol": 3.7, "LAK": 4.3}}, "the_boundary": {"about": "In r²SCAN, for the clean boundary in the periodic bicrystal. A bond joins atoms within 3.83 Å. An atom is disturbed if its neighbours lie, as a root mean square, over a tenth of the shortest bond from their places in either grain. The grains are distorted even in their middles, so the bicrystal's two boundaries interact. ", "lattice_constants_A": [3.169, 3.169, 3.169], "energy_J_m2": 1.994, "excess_volume_A3_per_A2": 0.17, "repeat's_area_A2": 45.5, "the_boundary's_plane_is": "a mirror", "disturbed_atoms_per_nm2": 17.6, "net_bonds_missing_per_nm2": 6.6, "shortest_distances_A": {"bicrystal": {"W–W": 2.59}, "bulk": {"W–W": 2.74}}}, "its_electrons": {"method": "r²SCAN", "percent_reflected_at_0.15_eV_below_the_Fermi_level_at_it_and_0.15_eV_above": [35, 33, 34], "least_and_most_Bader_charge_e": {"between_the_crystals": {"W": [-0.07, 0.12]}, "in_the_lower_crystal": {"W": 0.0}}}, "structure": {"repeat_in_the_plane_A": [[3.169, 0.0, 0.0], [-1.5845, 14.3482, 0.0]], "lower_crystal": {"fills_the_heights_below_A": 0.437, "vectors_A": [[3.169, 0.0, 0.0], [1.5845, 14.3482, 0.0], [0.0, -3.1496, 0.35]], "atoms_A": [["W", -0.792, 8.749, 6.211]]}, "atoms_between_A": [["W", 2.377, 1.744, 0.603], ["W", 0.792, 12.941, 0.961], ["W", 0.792, 9.803, 1.315], ["W", 0.792, 6.66, 1.655], ["W", 0.792, 3.499, 1.993], ["W", 0.792, 0.333, 2.35], ["W", -0.792, 11.538, 2.726], ["W", -0.792, 8.408, 3.07], ["W", 2.377, 5.258, 3.391], ["W", 2.377, 2.087, 3.73], ["W", 0.792, 13.277, 4.121], ["W", 0.792, 10.152, 4.494], ["W", 0.792, 7.021, 4.808], ["W", 0.792, 3.853, 5.107], ["W", 0.792, 0.668, 5.479], ["W", -0.792, 11.876, 5.91], ["W", -0.792, 8.773, 6.257], ["W", 2.377, 5.629, 6.517], ["W", 2.377, 2.43, 6.817], ["W", 0.792, 13.598, 7.289], ["W", 0.792, 10.496, 7.716], ["W", 0.792, 7.399, 7.979], ["W", 0.792, 4.215, 8.188], ["W", 0.792, 0.991, 8.553], ["W", -0.792, 12.188, 9.134], ["W", -0.792, 9.15, 9.515], ["W", 2.377, 5.995, 9.632], ["W", 2.377, 2.78, 9.825], ["W", 0.792, 13.86, 10.451], ["W", 0.792, 10.886, 11.099], ["W", 0.792, 7.712, 11.173], ["W", 0.792, 4.547, 11.231], ["W", 0.792, 1.298, 11.482], ["W", -0.792, 12.651, 12.772], ["W", 2.377, 6.186, 12.772], ["W", -0.792, 9.376, 12.772], ["W", 2.377, 3.06, 12.772], ["W", 0.792, 1.298, 14.062], ["W", 0.792, 4.547, 14.313], ["W", 0.792, 7.712, 14.371], ["W", 0.792, 10.886, 14.445], ["W", 0.792, 13.86, 15.093], ["W", 2.377, 2.78, 15.719], ["W", 2.377, 5.995, 15.912], ["W", -0.792, 9.15, 16.03], ["W", -0.792, 12.188, 16.41], ["W", 0.792, 0.991, 16.991], ["W", 0.792, 4.215, 17.356], ["W", 0.792, 7.399, 17.565], ["W", 0.792, 10.496, 17.828], ["W", 0.792, 13.598, 18.255], ["W", 2.377, 2.43, 18.727], ["W", 2.377, 5.629, 19.027], ["W", -0.792, 8.773, 19.287], ["W", -0.792, 11.876, 19.634], ["W", 0.792, 0.668, 20.065], ["W", 0.792, 3.853, 20.437], ["W", 0.792, 7.021, 20.736], ["W", 0.792, 10.152, 21.05], ["W", 0.792, 13.277, 21.423], ["W", 2.377, 2.087, 21.814], ["W", 2.377, 5.258, 22.153], ["W", -0.792, 8.408, 22.474], ["W", -0.792, 11.538, 22.819], ["W", 0.792, 0.333, 23.194], ["W", 0.792, 3.499, 23.552], ["W", 0.792, 6.66, 23.889], ["W", 0.792, 9.803, 24.23], ["W", 0.792, 12.941, 24.583], ["W", 2.377, 1.744, 24.941]], "upper_crystal": {"fills_the_heights_above_A": 25.107, "vectors_A": [[-3.169, 0.0, 0.0], [-1.5845, -14.3482, 0.0], [0.0, 3.1496, 0.35]], "atoms_A": [["W", 2.377, 5.599, 18.983]]}}, "notes_on_the_results": {"doubts": ["In the transmission's longer slab r²SCAN leaves a force of 0.12 eV/Å on a relaxed atom."]}, "run_times": ["r²SCAN relaxation between two leads, in our DFT code (110 atoms): 123 s on 32 vCPUs (AMD EPYC).", "r²SCAN transmission in our DFT code (156 atoms): 3,705 s on 32 vCPUs (AMD EPYC 9755).", "PBEsol transmission in our DFT code (156 atoms): 5,343 s on 32 vCPUs (Intel Xeon).", "LAK transmission in our DFT code (156 atoms): 12,704 s on 32 vCPUs (Intel Xeon).", "PBEsol+SOC transmission in our DFT code (156 atoms): 955 s on one H100."]}